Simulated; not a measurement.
{"formula": "CdS", "space_group": "P6_3mc", "property": "a dopant's or impurity's charge states, levels and formation energy", "of": {"defect": "interstitial Si"}, "series": ["Guests between the atoms in CdS (P6_3mc)", "Si between the atoms in different crystals"], "results": {"r²SCAN+rVV10": {"method": {"name": "r²SCAN+rVV10 supercell at one k-point, searched from several starting structures in PBEsol, with more supplied afterwards, corrected for its size, and set against HSE06's band edges, with the energies of the states that are stable or nearly so from a larger supercell of 96 atoms", "program": "VASP 6.6.1 for the supercells and the alignment of the band edges, and our DFT code for the host's permittivities, gap in HSE06 and competing phases, with our own scripts for the search, the relaxations and the size correction", "known_error": "As it's run here, against 10 measured levels of interstitials (all in Si or Ge), this method was 0.08 eV off on average, or 7% of the gap (18% at worst), where guessing mid-gap is 27% off. Any that it didn't find in the gap (2) count as at its edge. That passed our mark. The tests of the method as it's run here weren't blind: the calculation, and our rules for which values count, were refined after results on those cases had been seen, though nothing was fitted to them. Formation energies were checked only for 8 interstitial 3d metals in Si, and were 0.43 eV (16%) from measured ones on average, and mostly too low.", "formation_energies": "They are VASP's, all lowered by 0.06 eV, which is our DFT code's difference from it on single points at a charge of +2, each with its own elements. That is because VASP's PAW files here are lighter."}, "values": {"host_band_gap_in_HSE06_eV": 2.23, "stable_charges": [4, 2, 1, 0], "transition_levels": [{"charges": "+4/+2", "above_valence_band_eV": 0.88, "below_conduction_band_eV": 1.35}, {"charges": "+2/+1", "above_valence_band_eV": 1.72, "below_conduction_band_eV": 0.51}, {"charges": "+1/0", "above_valence_band_eV": 1.74, "below_conduction_band_eV": 0.49}], "formation_energy_with_fermi_level_at_valence_band_top_eV": {"+4": -1.76, "+3": -0.63, "+2": -0.01, "+1": 1.71, "0": 3.45, "-1": 5.71, "-2": 8.3}, "formation_energy_with_fermi_level_in_mid_gap_eV": 2.22, "growth_for_these_energies": {"favours_the_defect": "most", "chemical_potentials_from_elements_at_0_K_eV": {"Si": 0.0}, "in_equilibrium_with": ["elemental Si"]}, "unpaired_electrons": {"+4": 0, "+2": 0, "+1": 1, "0": 0}, "capture_of_a_carrier": {"charge_before": 3, "captures": "hole", "zero_phonon_line_eV": 1.13, "relaxation_energy_eV": 0.31, "mean_phonon_energy_meV": null, "huang_rhys_factor": null, "classical_barrier_to_nonradiative_capture_eV": null, "emission_peak_if_radiative_eV": 0.82, "emission_width_at_300_K_eV": null}}, "bader_charges": {"method": "Bader's partition of r²SCAN+rVV10's density in our DFT code, on VASP's structures and spins, in units of e. They are usually much smaller than formal charges.", "by_the_cell's_charge": {"+4": {"guest": 2.67, "nearest_neighbours": [{"element": "S", "count": 4, "mean_charge": -1.15, "in_the_perfect_crystal": -0.94}]}, "+2": {"guest": 1.08, "nearest_neighbours": [{"element": "S", "count": 3, "mean_charge": -1.02, "in_the_perfect_crystal": -0.94}]}, "+1": {"guest": 0.94, "nearest_neighbours": [{"element": "Cd", "count": 1, "mean_charge": 0.75, "in_the_perfect_crystal": 0.94}, {"element": "S", "count": 2, "mean_charge": -1.12, "in_the_perfect_crystal": -0.94}]}, "0": {"guest": 0.75, "nearest_neighbours": [{"element": "Cd", "count": 2, "mean_charge": 0.67, "in_the_perfect_crystal": 0.94}, {"element": "S", "count": 1, "mean_charge": -1.25, "in_the_perfect_crystal": -0.94}]}}}, "second_code": {"method": "Our DFT code repeated the stable states in r²SCAN+rVV10 as single points on VASP's structures and spins, with its own PAW files and its own energies of the elements. It then searched each for a lower electronic state, with the spin free and the atoms held. The structures, the band edges, any change in a larger supercell and any hydrogen-like estimate are taken from the first calculation, so those aren't checked.", "levels_above_valence_band": {"(+4/+2)": {"VASP_eV": 0.88, "dft_eV": 0.88, "difference_as_percent_of_the_gap": 0.2}, "(+2/+1)": {"VASP_eV": 1.72, "dft_eV": 1.75, "difference_as_percent_of_the_gap": 1.4}, "(+1/0)": {"VASP_eV": 1.74, "dft_eV": 1.75, "difference_as_percent_of_the_gap": 0.4}}, "formation_energy_from_the_elements_in_mid_gap": {"VASP_eV": 2.29, "dft_eV": 2.22, "difference_as_percent": -2.8}, "search_by_charge": {"+4": "It found no state more than 0.05 eV lower.", "+2": "It found no state more than 0.05 eV lower.", "+1": "It found no state more than 0.05 eV lower.", "0": "It found no state more than 0.05 eV lower."}}, "g0w0": {"method": "Our DFT code ran G₀W₀ from r²SCAN, without spin–orbit coupling, on the host's own cell, with a k-mesh of 4×4×3, and on the defect's closed shells, with the supercell's 48 sites and one k-point. A closed shell's quasiparticle gives the level with the atoms held, and our own code corrects that for the cell's size, taking its charge as a point. VASP's energy of the relaxation that follows is added where an electron leaves, and subtracted where one arrives. A level that takes several electrons at once is the mean of its steps. These levels weren't converged in the cell's size or checked against measurements, and a d or f level can depend strongly on the functional from which G₀W₀ starts.", "host's_gap_eV": 2.5, "levels": {"(+4/+2)": {"r²SCAN+rVV10's_level_as_percent_of_HSE06's_gap": 39, "G₀W₀'s_level_above_its_valence_band_eV": 0.94, "as_percent_of_its_gap": 38, "steps": [{"from_charge": 4, "to_charge": 3, "G₀W₀'s_level_with_the_atoms_held_eV": 1.64, "r²SCAN+rVV10's_relaxation_energy_eV": 0.56, "change_in_a_larger_supercell_eV": 0.12}, {"from_charge": 2, "to_charge": 3, "G₀W₀'s_level_with_the_atoms_held_eV": -0.36, "r²SCAN+rVV10's_relaxation_energy_eV": 1.19, "change_in_a_larger_supercell_eV": -0.14, "doubt": "The guest has a host atom's site at a charge of +3 but not at +2, so this relaxation energy includes that rearrangement."}]}, "(+1/0)": {"r²SCAN+rVV10's_level_as_percent_of_HSE06's_gap": 78, "G₀W₀'s_level_above_its_valence_band_eV": 1.92, "as_percent_of_its_gap": 77, "steps": [{"from_charge": 0, "to_charge": 1, "G₀W₀'s_level_with_the_atoms_held_eV": 1.04, "r²SCAN+rVV10's_relaxation_energy_eV": 0.85, "change_in_a_larger_supercell_eV": 0.03}]}}}}, "HSE06": {"method": {"name": "HSE06 supercell at one k-point, with the atoms relaxed from where r²SCAN+rVV10 left them after a search in PBEsol, and from the structures that were supplied afterwards, and corrected for its size, with r²SCAN+rVV10's changes of energy in a larger supercell of 96 atoms", "program": "Our DFT code, after the semilocal runs in VASP 6.6.1, with our own scripts for the search, the relaxations and the size correction", "known_error": "As it's run here, against 9 measured levels of interstitials (all in Si or Ge), this method was 0.13 eV off on average, or 12% of the gap (28% at worst), where guessing mid-gap is 26% off. Any that it didn't find in the gap (2) count as at its edge. That missed our pass mark, since it lacked over a fifth of the levels. It gave no value for 1 more. The tests of the method as it's run here weren't blind: the calculation, and our rules for which values count, were refined after results on those cases had been seen, though nothing was fitted to them."}, "values": {"host_band_gap_eV": 2.23, "stable_charges": [4, 2, 0], "further_charges_may_be_stable": true, "transition_levels": [{"charges": "+4/+2", "above_valence_band_eV": 0.91, "below_conduction_band_eV": 1.32}, {"charges": "+2/0", "above_valence_band_eV": 1.86}]}}, "DD-RSH-CAM": {"method": {"name": "DD-RSH-CAM supercell at one k-point, with the atoms relaxed from where r²SCAN+rVV10 left them after a search in PBEsol, and from the structures that were supplied afterwards, and corrected for its size, with r²SCAN+rVV10's changes of energy in a larger supercell of 96 atoms", "program": "Our DFT code, after the semilocal runs in VASP 6.6.1, with our own scripts for the search, the relaxations and the size correction", "known_error": "As it's run here, against 9 measured levels of interstitials (all in Si or Ge), this method was 0.23 eV off on average, or 20% of the gap (54% at worst), and mostly too high, where guessing mid-gap is 26% off. Any that it didn't find in the gap (2) count as at its edge. That missed our pass mark, since it lacked over a fifth of the levels. It gave no value for 1 more. The tests of the method as it's run here weren't blind: the calculation, and our rules for which values count, were refined after results on those cases had been seen, though nothing was fitted to them."}, "values": {"host_band_gap_eV": 2.81, "stable_charges": [4, 2, 0], "further_charges_may_be_stable": true, "transition_levels": [{"charges": "+4/+2", "above_valence_band_eV": 1.33, "below_conduction_band_eV": 1.48}, {"charges": "+2/0", "above_valence_band_eV": 2.3, "below_conduction_band_eV": 0.51}]}}}, "formation_energy_from_the_elements_in_mid_gap": {"about": "The guest comes from its element at 0 K, and any atom that it replaces returns to its own, so no compound limits their chemical potentials. The Fermi level is in the middle of HSE06's gap, and each method has its own lowest charge there. The elements have r²SCAN's structures and magnetic orders in each method, but for weak moments and moves worth under 0.05 eV, and any change that r²SCAN found in a larger supercell is added in each, unless the notes on HSE06 say otherwise. Unless it's noted otherwise, the r²SCAN and rev-vdW-DF2 values are VASP's, shifted by our DFT code's difference from it on single points in r²SCAN. The HSE06 value comes from the same code and supercells as its levels, with no dispersion forces. The rev-vdW-DF2 value comes from single points in VASP on r²SCAN's structures and spins, at each charge within 0.5 eV of the lowest in r²SCAN. HSE06's and rev-vdW-DF2's formation energies haven't been checked against measurements.", "r²SCAN+rVV10": {"program": "VASP, shifted towards our DFT code", "charge": 2, "energy_eV": 2.22}, "HSE06": {"program": "our DFT code", "charge": 2, "energy_eV": 2.28, "by_charge_with_fermi_level_at_valence_band_top_eV": {"+4": -1.76, "+2": 0.05, "0": 3.77}}, "rev-vdW-DF2": {"program": "VASP, shifted towards our DFT code", "charge": 2, "energy_eV": 1.96}, "agreement": {"on_the_sign": "they agree", "spread_eV": 0.32, "spread_as_percent_of_the_mean_size": 15}}, "explaining_quantities": {"about": "These are for the first supercell, and the charges that came out stable, except those whose energy is only an estimate. Each functional relaxes from the last one's structure, and stops once it's predicted to gain under 8 meV more (16 in r²SCAN, after its first step), so distances may be a few hundredths of an Å off its own minimum, or still the last one's. One k-point can split bonds that should be equal, by as much as 6% for a soft centre in a narrow gap, and so a splitting of that size doesn't show a real distortion. A guest's move off its site may be false too. Orbitals are Kohn–Sham ones at the supercell's one k-point, which misses the band edges, and count from that functional's own valence-band top with no correction for the cell's charge, so they aren't transition levels. The nearest atoms needn't all be bonded.", "host_band_edges_on_r²SCAN+rVV10's_structure_with_the_mean_potentials_aligned": {"r²SCAN+rVV10": {"valence_band_top_eV": 0.0, "conduction_band_bottom_eV": 1.6}, "HSE06": {"valence_band_top_eV": -0.38, "conduction_band_bottom_eV": 1.85}}, "host_static_permittivity_in_r²SCAN_principal_values": [8.5, 8.5, 9.1], "r²SCAN+rVV10": {"moments_and_shares": "within VASP's atomic spheres", "by_charge": {"+4": {"nearest_atoms_Å": {"S": [2.13, 2.16, 2.16, 2.2]}, "largest_move_of_a_host_atom_Å": 2.74, "the_cell's_moment_μB": 0, "highest_filled_orbital": {"eV": -0.3, "percent_on_the_guest": 0}, "lowest_empty_orbital": {"eV": 2.09, "percent_on_the_guest": 0}}, "+2": {"nearest_atoms_Å": {"S": [2.37, 2.4, 2.4], "Cd": [3.03]}, "largest_move_of_a_host_atom_Å": 0.27, "the_cell's_moment_μB": 0, "highest_filled_orbital": {"eV": 0.2, "percent_on_the_guest": 28}, "lowest_empty_orbital": {"eV": 2.38, "percent_on_the_guest": 6}}, "+1": {"nearest_atoms_Å": {"S": [2.22, 2.26], "Cd": [2.59, 3.13]}, "largest_move_of_a_host_atom_Å": 1.46, "the_cell's_moment_μB": 1, "moment_on_the_guest_μB": 0.19, "highest_filled_orbital": {"eV": 1.13, "percent_on_the_guest": 30}, "lowest_empty_orbital": {"eV": 2.02, "percent_on_the_guest": 27}}, "0": {"nearest_atoms_Å": {"S": [2.07], "Cd": [2.49, 2.5, 3.45]}, "largest_move_of_a_host_atom_Å": 1.66, "the_cell's_moment_μB": 0, "highest_filled_orbital": {"eV": 0.94, "percent_on_the_guest": 20}, "lowest_empty_orbital": {"eV": 1.96, "percent_on_the_guest": 46}}}}, "HSE06": {"moments_and_shares": "Hirshfeld's and Voronoi's, in our DFT code", "by_charge": {"+4": {"nearest_atoms_Å": {"S": [2.13, 2.16, 2.16, 2.2]}, "largest_move_of_a_host_atom_Å": 2.73, "the_cell's_moment_μB": 0, "highest_filled_orbital": {"eV": -0.32, "percent_on_the_guest": 0}, "lowest_empty_orbital": {"eV": 2.76, "percent_on_the_guest": 1}}, "+2": {"nearest_atoms_Å": {"S": [2.36, 2.38, 2.39], "Cd": [3.02]}, "largest_move_of_a_host_atom_Å": 0.26, "the_cell's_moment_μB": 0, "highest_filled_orbital": {"eV": 0.36, "percent_on_the_guest": 30}, "lowest_empty_orbital": {"eV": 3.04, "percent_on_the_guest": 5}}, "0": {"nearest_atoms_Å": {"S": [2.07], "Cd": [2.51, 2.51, 3.46]}, "largest_move_of_a_host_atom_Å": 1.65, "the_cell's_moment_μB": 0, "highest_filled_orbital": {"eV": 1.06, "percent_on_the_guest": 28}, "lowest_empty_orbital": {"eV": 2.71, "percent_on_the_guest": 53}}}}, "DD-RSH-CAM": {"moments_and_shares": "Hirshfeld's and Voronoi's, in our DFT code", "by_charge": {"+4": {"nearest_atoms_Å": {"S": [2.12, 2.15, 2.15, 2.19]}, "largest_move_of_a_host_atom_Å": 2.73, "the_cell's_moment_μB": 0, "highest_filled_orbital": {"eV": -0.32, "percent_on_the_guest": 0}, "lowest_empty_orbital": {"eV": 3.38, "percent_on_the_guest": 1}}, "+2": {"nearest_atoms_Å": {"S": [2.35, 2.37, 2.38], "Cd": [3.03]}, "largest_move_of_a_host_atom_Å": 0.26, "the_cell's_moment_μB": 0, "highest_filled_orbital": {"eV": 0.48, "percent_on_the_guest": 31}, "lowest_empty_orbital": {"eV": 3.66, "percent_on_the_guest": 4}}, "0": {"nearest_atoms_Å": {"S": [2.06], "Cd": [2.53, 2.53, 3.46]}, "largest_move_of_a_host_atom_Å": 1.65, "the_cell's_moment_μB": 0, "highest_filled_orbital": {"eV": 1.23, "percent_on_the_guest": 30}, "lowest_empty_orbital": {"eV": 3.33, "percent_on_the_guest": 54}}}}}, "structure": {"host": {"relaxed_in": "r²SCAN+rVV10", "relaxed_by": "our DFT code", "cell": {"a": 4.144, "c": 6.736}, "sites": [["Cd", "2b", "1/3", "2/3", 0], ["S", "2b", "1/3", "2/3", 0.3768]], "starting_structure": "a measured one from the Crystallography Open Database"}, "defect_in_r²SCAN+rVV10": {"supercell_vectors_Å": [[8.287, 0.0, -6.736], [-4.144, 7.177, -6.736], [4.144, 7.177, 6.736]], "the_16_nearest_atoms_from_the_guest_by_charge_Å": {"+4": [["S", -1.78, -0.98, -0.66], ["S", 1.86, -0.92, -0.61], ["S", 0.16, 2.07, -0.6], ["S", 0.16, 0.1, 2.19], ["Cd", 2.35, 1.45, 1.06], ["Cd", -1.9, -0.98, -3.3], ["Cd", -1.95, -3.54, 0.05], ["Cd", -1.98, -1.16, 3.33], ["Cd", 0.16, 2.39, -3.27], ["Cd", 2.19, -1.06, -3.26], ["Cd", -4.07, 0.16, 0.19], ["Cd", 2.17, -3.47, 0.16], ["Cd", -1.95, 3.64, 0.06], ["S", 0.16, 0.07, -4.21], ["Cd", 2.27, -1.24, 3.41], ["Cd", 0.01, 2.61, 3.39]], "+2": [["S", -1.88, -1.09, 0.96], ["S", 1.91, -1.08, 0.96], ["S", 0.01, 2.21, 0.95], ["Cd", 2.15, -1.23, -1.74], ["Cd", -0.02, 2.48, -1.74], ["Cd", -2.16, -1.27, -1.74], ["Cd", -2.24, 1.32, 1.97], ["Cd", 0.02, -2.6, 1.98], ["Cd", 2.27, 1.32, 1.96], ["S", 2.08, 1.22, -2.38], ["S", -2.1, 1.18, -2.38], ["S", 0.01, -2.43, -2.38], ["S", -4.19, 2.45, 0.98], ["S", 0.01, -4.86, 0.99], ["S", 4.24, 2.44, 0.98], ["S", 2.07, 1.2, 4.42]], "+1": [["S", -1.08, 0.68, 1.82], ["S", -1.07, -1.55, -1.25], ["Cd", -0.73, 1.87, -1.64], ["Cd", 1.16, -2.83, -0.68], ["Cd", 3.02, 0.88, -0.65], ["Cd", -1.0, -1.71, 2.83], ["S", 1.08, -2.74, 1.86], ["Cd", 1.0, 2.0, 2.68], ["S", 1.62, 2.63, -1.88], ["S", 3.12, 0.89, 1.89], ["S", 3.12, -1.5, -1.53], ["S", -3.16, 2.22, -1.59], ["Cd", -3.17, -2.82, -0.54], ["Cd", -1.01, -1.52, -3.88], ["Cd", 3.11, -1.5, 2.73], ["S", -3.09, -2.82, 1.97]], "0": [["S", 1.26, -0.75, 1.46], ["Cd", 0.54, -0.31, -2.41], ["Cd", -1.96, 1.1, 1.09], ["Cd", 2.94, 1.25, 1.3], ["Cd", 0.36, -3.18, 1.33], ["S", -1.64, 0.95, -3.19], ["S", -3.93, -0.19, 0.13], ["S", -1.83, 3.5, 0.26], ["S", 2.32, 3.34, 0.11], ["Cd", 0.44, -0.25, 4.07], ["S", -1.72, 1.01, 3.6], ["S", -1.8, -3.75, 0.27], ["S", 2.5, 1.0, -3.28], ["S", 0.37, -2.64, -3.33], ["Cd", -1.69, 3.28, -2.24], ["Cd", -3.77, -0.14, -2.41]]}}}, "notes": {"on all the methods": ["Charges from +4 to −2 were calculated, in a supercell of 48 atoms whose images lie 10.7 Å apart. There, at one mean-value k-point, away from Γ, VASP relaxed 148 defect structures with PBEsol, and then, with r²SCAN+rVV10, the best at each charge that the defect held. A relaxation stops, often at its first step in the second functional, once it is predicted to gain under 4 meV more in the first or 8 meV in the second (16 after its first step), and that gain is counted. One that runs out of steps may have up to 50 meV left. The size correction (after Kumagai and Oba) uses a static permittivity of 8.5 to 9.1 by axis. Of the structures in PBEsol, 84 began from random places, at charges of +4, +3, +2, +1, 0, −1 and −2, and seven of these came to no usable end. Where PBEsol left other forms near the best there, the lowest few were relaxed in r²SCAN+rVV10 too. Last, ten in PBEsol began from the best structure of a nearby charge. That stage, with its finds carried to nearby charges, lowered the first supercell's own state by 0.12 eV at +1, 0.16 eV at 0, 0.15 eV at −1 and 0.17 eV at −2. Since the first supercell's size can decide between close structures, two more of them, at a charge of +1, were relaxed in r²SCAN+rVV10 in a larger one too. No clearly lower state came of that. After all that, one more structure was supplied, since other runs of ours suggested a lower state or a further stable charge. At +3 there was one that we had reached by relaxations, at this charge or others, from a starting structure with the guest in a host atom's place and that atom beside it. That one was relaxed in r²SCAN+rVV10 in the first supercell and, if it was sound there, in the larger one, which decides. That lowered r²SCAN+rVV10's own state by 0.17 eV at +3. Each form that we had reached so was also tried in PBEsol at any nearby charge where it seemed promising, and only the best were supplied.", "But for what was supplied, only its likeliest places and some random ones were calculated, so a lower one may have been missed.", "A guest that takes a host atom's site, and leaves that atom between the others, can count as this defect too, but the search often misses such forms. The values aren't compared with those of the two as separate defects, which may cost less.", "At a charge of +4 it has in effect taken one Cd's site in the first supercell, so the atom without a site is the host's.", "At a charge of 0 it has in effect taken one S's site in the first supercell, so the atom without a site is the host's.", "Only the nearest neighbours are listed, so longer bonds may be left out.", "Every value leaves out spin–orbit coupling, which in r²SCAN+rVV10 hardly changes the host's gap.", "The host was relaxed with its symmetry kept. On a coarser k-mesh that both codes took, VASP's gap with the supercell's PAW files differs from our DFT code's in HSE06 by −0.007 eV (−0.3%), and in DD-RSH-CAM by +0.011 eV (+0.4%).", "DD-RSH-CAM's share of exact exchange comes from the electronic permittivity in r²SCAN, and wasn't made self-consistent. Fitted to the screening in the random-phase approximation on r²SCAN's bands, its inverse range is 1.25 Å⁻¹.", "The search can still miss a lower structure. In 91 settled defects of a random sample, twelve further random starting structures at each charge that they held lowered the least energy at some Fermi level by over 0.1 eV in 11, in r²SCAN's first supercell. The median of those falls was 0.4 eV (17% of the gap), and the largest 1.9 eV. Counting unstable charges too, 27 of 424 states fell by over 0.1 eV. This record's values include no such further random structures.", "At a charge of +1, 0, −1 and −2, the stage with random starts replaced the search's earlier state, for a gain of under 0.5 eV. That earlier state may not have gone on to any larger supercell or hybrid, where it could be the lower. ", "To scale any error here, 0.1 eV is 4.5% of this crystal's gap in HSE06. The tests and other runs of ours that the methods' notes cite mostly used earlier builds of the programs."], "on r²SCAN+rVV10": ["Aligned by the mean electrostatic potential, HSE06's valence-band top lies 0.38 eV below r²SCAN+rVV10's, and its conduction-band bottom 0.26 eV above r²SCAN+rVV10's, whose gap is 1.60 eV with the supercell's settings. Unless it is said below, a deep level stays put while those edges move, so its depth changes by that edge's shift.", "With r²SCAN+rVV10, VASP also relaxed the states that are stable or nearly so in a larger supercell, of 96 atoms whose images lie 13.5 Å apart, and corrected them likewise. That changed their energies by +0.01 eV at +4, +0.12 eV at +3, −0.01 eV at +2, −0.05 eV at +1, −0.01 eV at 0 and −0.02 eV at −1. The results include those changes, while the structures and the relaxation that follows a capture are the first cell's. Any other charge takes the change of the nearest one that was repeated. Counting from the valence-band top, the first cell alone gave (+4/+2) at 0.89 eV; (+2/0) at 1.73 eV.", "The level (+4/+2) takes more than one electron at once (negative U), and there the charge +3 lies 0.25 eV higher. No negative state was found to be stable in the gap (though the crossing (0/−1) lies only 0.04 eV inside the conduction band).", "At a charge of +2, it has 3 S at 2.37 to 2.40 Å. At a charge of +1, with one unpaired electron and 55% of the atoms' spin on one Si and one Cd, it has 2 S at 2.22 to 2.26 Å and 1 Cd at 2.59 Å, and one Cd atom has moved 1.5 Å away from it. At a charge of +4, it has 4 S at 2.13 to 2.20 Å, and one Cd atom has moved 2.7 Å away from it. At a charge of 0, it has 1 S at 2.07 Å and 2 Cd at 2.49 Å, and one S atom has moved 1.7 Å away from it.", "At a charge of −2 it or the atoms near it can rearrange, but the best such structure that was found misses being stable by 0.40 eV where it comes nearest: it has 1 S at 2.18 Å and 3 Cd at 2.45 to 2.49 Å, and one S atom has moved 2.0 Å away from it.", "At a charge of +3 the defect can capture a hole from the valence-band top, which frees 1.13 eV. The atoms then rearrange, by 35.9 amu^½ Å in mass-weighted distance, and give 0.31 eV to phonons, so the emission peaks at 0.82 eV. Of that relaxation, 0.11 eV is the correction for the cell's size, mostly for the ions' polarisation beyond it. The motion and its forces are only those within the cell. An atom moves by 1.5 Å or more, even to the nearest copy of the final structure. Any error in HSE06's gap passes into these energies. So this capture's relaxation may include a step from one well to another, which one pair of parabolas doesn't describe, and no phonon energy, Huang–Rhys factor, barrier or width is given. This capture is at the level (+4/+3), 1.13 eV above the valence-band top and 1.10 eV below the conduction-band bottom. That isn't among the levels above, since the state at a charge of +3 misses being stable by 0.25 eV where it comes nearest. In that state, with one unpaired electron and 34% of the atoms' spin on one Cd, it has 4 S at 2.16 Å, and one Cd atom has moved 3.2 Å away from it. In our tests of an earlier version of this method in GaN, emission peaks were 0.15 to 0.9 eV too low, or 4 to 26% of its gap.", "With the Fermi level less than 0.44 eV above the valence-band top its energy is below zero, so it would form until it had pushed the Fermi level back.", "The size correction reaches 3.4 eV in the first supercell, so the energy at a charge of +4 and +3 is less sure. The charge +1 is stable by only 0.01 eV, which is within this method's error, so it may not be stable at all.", "The chemical potentials rest on energies at 0 K in r²SCAN+rVV10, by our DFT code, of the elements, the host and any competing phases, each relaxed within its symmetry and searched for lower magnetic states in small cells. Those phases were picked from lists of known and predicted crystals by earlier calculations and learned potentials' estimates, so one may have been missed. Unmeasured cells that seem to be only the host with a little of the guest weren't counted."], "on HSE06": ["Our DFT code then relaxed the perfect cell and nine of the defect's structures in HSE06, on the same lattice but without dispersion forces. The perfect cell's atoms hardly moved. The valence-band top and the gap of 2.23 eV are HSE06's by our DFT code for the crystal's own cell, whose atoms were relaxed likewise, but on a k-mesh and with its symmetry kept. That hardly changed the gap.", "At each structure's end our DFT code searched for a lower electronic state, with the net spin free. The atoms were held in that search, so it can miss a state that is lower only once they have moved. For the states that count it found none more than 0.03 eV lower.", "Last, this hybrid relaxed the defect straight from each supplied structure. At +3 that gave no clearly lower state that is counted.", "With r²SCAN+rVV10, VASP also relaxed the states that are stable or nearly so in a larger supercell, of 96 atoms whose images lie 13.5 Å apart, and corrected them likewise. That changed their energies by +0.01 eV at +4, +0.12 eV at +3, −0.01 eV at +2, −0.05 eV at +1, −0.01 eV at 0 and −0.02 eV at −1. HSE06 wasn't run in that cell, and its energies at those charges are given the same changes. Any other charge takes the change of the nearest one that was repeated. But the hybrid's state takes +0.08 eV at +3 instead, which is r²SCAN+rVV10's change for another of its structures or spins.", "As the Fermi level rises through the gap, the defect's charge goes from +4 to +2, then 0. (+4/+2) lies 0.91 eV above the valence-band top and 1.32 eV below the conduction-band bottom. It takes more than one electron at once (negative U), and there the charge +3 lies 0.39 eV higher. (+2/0) lies 1.86 eV above the valence-band top and 0.37 eV below the conduction-band bottom. It takes more than one electron at once, but there the charge +1 lies 0.07 eV higher, so near that a negative U isn't shown. No negative state was found to be stable in the gap (though the crossing (0/−1) lies only 0.22 eV inside the conduction band).", "Counting from the valence-band top, the study from r²SCAN+rVV10's energies, in the same gap, has (+4/+2) at 0.88 eV; (+2/+1) at 1.72 eV; (+1/0) at 1.74 eV.", "At a charge of +2, it has 3 S at 2.36 to 2.39 Å. At a charge of +4, it has 4 S at 2.13 to 2.20 Å, and one Cd atom has moved 2.7 Å away from it. At a charge of 0, it has 1 S at 2.07 Å and 2 Cd at 2.51 Å, and one S atom has moved 1.6 Å away from it.", "At a charge of −2 it can rearrange, but the best such structure that was found misses being stable by 0.70 eV where it comes nearest: it has 1 S at 2.18 Å and 3 Cd at 2.48 Å, and one S atom has moved 2.0 Å away from it.", "The defect's own relaxation in HSE06 gained 0.01 eV at +4, 0.01 eV at +3, 0.01 eV at +2, 0.02 eV at +1, 0.01 eV at 0, 0.02 eV at −1 and 0.02 eV at −2.", "The following capture's numbers are only for information, and aren't settled, since one of its two states isn't counted as stable. At a charge of +3 the defect can capture a hole from the valence-band top, which frees 1.29 eV. Of that relaxation, 0.23 eV is the correction for the cell's size, mostly for the ions' polarisation beyond it. The motion and its forces are only those within the cell. An atom moves by 1.5 Å or more, even to the nearest copy of the final structure. Any error in HSE06's gap passes into these energies. So this capture's relaxation probably includes a step from one well to another, which one pair of parabolas doesn't describe, and no phonon energy, Huang–Rhys factor, barrier or width is given. This capture is at the level (+4/+3), 1.29 eV above the valence-band top and 0.93 eV below the conduction-band bottom. That isn't among the levels above, since the state at a charge of +3 misses being stable by 0.39 eV where it comes nearest. In that state, with one unpaired electron and 43% of the atoms' spin on one Si, it has 3 S at 2.16 Å. The guest has a host atom's site at a charge of +4 but not at +3, so the zero-phonon line and any relaxation energy include that rearrangement, which a capture may not bring about."], "on DD-RSH-CAM": ["Our DFT code then relaxed the perfect cell and nine of the defect's structures in DD-RSH-CAM, on the same lattice but without dispersion forces. The perfect cell's atoms hardly moved. The valence-band top and the gap of 2.81 eV are DD-RSH-CAM's by our DFT code for the crystal's own cell, whose atoms were relaxed likewise, but on a k-mesh and with its symmetry kept. That hardly changed the gap. DD-RSH-CAM's share of exact exchange falls from 100% at short range to 18% at long range, which is the inverse of the crystal's electronic permittivity, and is half way between at 0.4 Å.", "At each structure's end our DFT code searched for a lower electronic state, with the net spin free. The atoms were held in that search, so it can miss a state that is lower only once they have moved. For the states that count it found none more than 0.03 eV lower.", "Last, this hybrid relaxed the defect straight from each supplied structure. At +3 that gave the state that counts, whose gain on relaxing is from there.", "With r²SCAN+rVV10, VASP also relaxed the states that are stable or nearly so in a larger supercell, of 96 atoms whose images lie 13.5 Å apart, and corrected them likewise. That changed their energies by +0.01 eV at +4, +0.12 eV at +3, −0.01 eV at +2, −0.05 eV at +1, −0.01 eV at 0 and −0.02 eV at −1. DD-RSH-CAM wasn't run in that cell, and its energies at those charges are given the same changes. Any other charge takes the change of the nearest one that was repeated.", "As the Fermi level rises through the gap, the defect's charge goes from +4 to +2, then 0. (+4/+2) lies 1.33 eV above the valence-band top and 1.48 eV below the conduction-band bottom. It takes more than one electron at once (negative U), and there the charge +3 lies 0.38 eV higher. (+2/0) lies 2.30 eV above the valence-band top and 0.51 eV below the conduction-band bottom. It takes more than one electron at once, but there the charge +1 lies 0.05 eV higher, so near that a negative U isn't shown. No negative state was found to be stable in the gap (though the crossing (0/−1) lies only 0.02 eV inside the conduction band).", "Counting from the valence-band top, the study from r²SCAN+rVV10's energies, in HSE06's gap of 2.2 eV, has (+4/+2) at 0.88 eV; (+2/+1) at 1.72 eV; (+1/0) at 1.74 eV. That puts (+4/+2) 1.35 eV, (+2/+1) 0.51 eV and (+1/0) 0.49 eV below HSE06's conduction-band bottom.", "At a charge of +2, it has 3 S at 2.35 to 2.38 Å. At a charge of +4, it has 4 S at 2.12 to 2.19 Å, and one Cd atom has moved 2.7 Å away from it. At a charge of 0, it has 1 S at 2.06 Å, and one S atom has moved 1.6 Å away from it.", "At a charge of −2 it can rearrange, but the best such structure that was found misses being stable by 0.36 eV where it comes nearest: it has 1 S at 2.18 Å and 3 Cd at 2.50 Å, and one S atom has moved 2.0 Å away from it.", "The defect's own relaxation in DD-RSH-CAM gained 0.02 eV at +4, 0.02 eV at +3, 0.02 eV at +2, 0.02 eV at +1, 0.02 eV at 0, 0.02 eV at −1 and 0.02 eV at −2.", "The following capture's numbers are only for information, and aren't settled, since one of its two states isn't counted as stable. At a charge of +3 the defect can capture a hole from the valence-band top, which frees 1.71 eV. The atoms then rearrange, by 35.8 amu^½ Å in mass-weighted distance, and give 0.37 eV to phonons, so the emission peaks at 1.34 eV. Of that relaxation, 0.11 eV is the correction for the cell's size, mostly for the ions' polarisation beyond it. The motion and its forces are only those within the cell. An atom moves by 1.5 Å or more, even to the nearest copy of the final structure. Any error in DD-RSH-CAM's gap passes into these energies. So this capture's relaxation may include a step from one well to another, which one pair of parabolas doesn't describe, and no phonon energy, Huang–Rhys factor, barrier or width is given. This capture is at the level (+4/+3), 1.71 eV above the valence-band top and 1.10 eV below the conduction-band bottom. That isn't among the levels above, since the state at a charge of +3 misses being stable by 0.38 eV where it comes nearest. In that state, with one unpaired electron and 31% of the atoms' spin on one Cd, it has 4 S at 2.15 Å, and one Cd atom has moved 3.2 Å away from it."]}, "run_times": ["HSE06 single point, with a search for lower states, in our DFT code, 2 runs (48 to 49 atoms): 72 to 164 s each on 8 vCPUs (AMD EPYC, Intel Xeon).", "HSE06 relaxation, with a search for lower states, in our DFT code, 10 runs (48 to 49 atoms): 53 to 907 s each on 8 vCPUs (AMD EPYC, Intel Xeon).", "HSE06 band edges of the host in our DFT code (4 atoms): 5 s on 16 vCPUs (AMD EPYC).", "HSE06 relaxation of the host's own cell in our DFT code (4 atoms): 7 s on 8 vCPUs (AMD EPYC).", "DD-RSH-CAM single point, with a search for lower states, in our DFT code (48 atoms): 169 s on 8 vCPUs (AMD EPYC).", "DD-RSH-CAM relaxation, with a search for lower states, in our DFT code, 9 runs (48 to 49 atoms): 79 to 4,004 s each on 8 vCPUs (AMD EPYC, Intel Xeon).", "DD-RSH-CAM band edges of the host in our DFT code (4 atoms): 6 s on 16 vCPUs (AMD EPYC).", "DD-RSH-CAM relaxation of the host's own cell in our DFT code (4 atoms): 24 s on 8 vCPUs (Intel Xeon).", "HSE06 relaxation, with a search for lower states, in our DFT code (49 atoms): 16 s on one H100.", "DD-RSH-CAM relaxation, with a search for lower states, in our DFT code, 2 runs (49 atoms): 23 to 27 s each on one H100.", "DD-RSH-CAM single point, with a search for lower states, in our DFT code (49 atoms): 11 s on one H100.", "HSE06 single point of a reference in our DFT code (2 atoms): 7 s on 8 vCPUs (AMD EPYC).", "r²SCAN+rVV10 single point, with a search for lower states, in our DFT code, 5 runs (48 to 49 atoms): 30 to 110 s each on 8 vCPUs (AMD EPYC, Intel Xeon).", "r²SCAN+rVV10 single point of a reference in our DFT code (2 atoms): 3 s on 8 vCPUs (AMD EPYC).", "G₀W₀ of the host in our DFT code (4 atoms): 8 s on 16 vCPUs (AMD EPYC).", "G₀W₀ of a doped supercell in our DFT code, 3 runs (49 atoms): 83 to 216 s each on 16 vCPUs (AMD EPYC, Intel Xeon)."]}